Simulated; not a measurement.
{"series": "A molecule breaks one of a surface atom's bonds (the proton's relay: none; the surface: β-Si₃N₄(0001) with 6.0 OH and 6.0 NH per nm²; the site: 1; the bond: to *N (a back bond); the atom's end groups: F₃; the atom's bonds to the solid: 1; the earlier steps: 2 × HF)", "what_changes": "the etchant", "about": "These values are gathered from the members' own records, and the series may have further members that aren't given here. A pair of members is compared in the methods that have both. The methods disagree on it if two put it in opposite orders, each by more than any stated margin, and it's otherwise too close to tell if one is within that margin. Signs are counted likewise. A percentage is null where the mean size is within the margin. Agreement between methods doesn't show that they're right.", "quantities": [{"quantity": "the barrier from the lowest earlier minimum on the surface to the saddle, in eV", "methods_and_checks": ["Plane-wave PAW DFT on slabs in VASP 6.6.1, with no zero-point terms. A learned potential proposed the structures, r²SCAN+rVV10 converged them, and any other method is a single point on those. Where 17 saddles from the same search were set against experiments, mostly for small molecules on silicon and metals, r²SCAN+rVV10's energy from the gas was off by 0.38 eV on average (70% of their mean size), and too low in 16. Against seven measured activation energies of eliminations from silanes, halodisilanes and germanes in the gas, r²SCAN+rVV10 with zero-point terms was off by 0.18 eV on average (8%), and missed our mark on the changes between like reactions (0.28 eV off, or about 100% of their mean size). On those molecules ωB97M-V (7%) and CCSD(T) (5%) met our marks. The highest step of one atom's removal didn't predict the measured activation energies of eight whole etches of Si and SiO₂, and missed our mark. Three of those, all by halogens or their atoms, had a stage for which no path to a stable product was found, and the other five were off by 0.8 eV on average (about 80%). These checks, and any counts of repeated searches, are from calculations in our DFT code, another code. The quickest 26 of 28 steps that were searched afresh in both codes had the same sort of outcome, though in one a search found only a part of the path. Their r²SCAN+rVV10 barriers and other energies differed by a mean 0.018 eV (under 2%), and by at most 0.05 eV but for two reaction energies (0.13 and 0.28 eV), whose searches probably found different products. The other 2 weren't compared. RPBE has no dispersion term, so can put a state that dispersion binds, as it does a large adsorbed molecule, far too high. The methods' agreement is therefore also counted without it. A value “on a cluster” is a hybrid's on the slab, corrected to the named method on a cluster that is cut from it, and so isn't independent of that hybrid's."], "members": [{"member": "HCl", "note": "Its own record lists a doubt. In its adsorbed complex a proton is shared or has passed to a base. It counts from a form of the surface 0.10 eV below the prepared one.", "r²SCAN+rVV10": 1.51, "HSE06-D3(BJ)": 1.54, "rev-vdW-DF2": 1.39, "RPBE": 1.4, "ωB97M-V on a cluster": 1.59}, {"member": "HF", "note": "Its own record lists a doubt. It counts from a form of the surface 0.10 eV below the prepared one.", "r²SCAN+rVV10": 0.93, "CCSD(T) on a cluster": 1.18, "HSE06-D3(BJ)": 1.07, "rev-vdW-DF2": 0.92, "RPBE": 1.18, "ωB97M-V on a cluster": 1.07}, {"member": "H₂O", "note": "Its own record lists a doubt.", "r²SCAN+rVV10": 1.44, "CCSD(T) on a cluster": 1.71, "HSE06-D3(BJ)": 1.55, "rev-vdW-DF2": 1.41, "RPBE": 1.61, "ωB97M-V on a cluster": 1.63}], "agreement": {"margin": 0.03, "all methods but RPBE and ωB97M-V on a cluster and CCSD(T) on a cluster": {"on_each_member's_sign": {"agree": 3, "disagree": 0}, "on_each_pair's_order": {"agree": 2, "disagree": 0, "too_close_to_tell": 1}}, "all methods": {"on_each_member's_sign": {"agree": 3, "disagree": 0}, "on_each_pair's_order": {"agree": 2, "disagree": 1}}, "HSE06-D3(BJ) against r²SCAN+rVV10": {"on_each_member's_sign": {"agree": 3, "disagree": 0}, "on_each_pair's_order": {"agree": 2, "disagree": 0, "too_close_to_tell": 1}, "mean_difference": 0.0933, "mean_absolute_difference_as_percent_of_the_mean_size": 7.2, "mean_absolute_difference_in_changes_between_members_as_percent_of_their_mean_size": 19.0}, "rev-vdW-DF2 against r²SCAN+rVV10": {"on_each_member's_sign": {"agree": 3, "disagree": 0}, "on_each_pair's_order": {"agree": 2, "disagree": 0, "too_close_to_tell": 1}, "mean_difference": -0.0533, "mean_absolute_difference_as_percent_of_the_mean_size": 4.1, "mean_absolute_difference_in_changes_between_members_as_percent_of_their_mean_size": 19.0}, "RPBE against r²SCAN+rVV10": {"on_each_member's_sign": {"agree": 3, "disagree": 0}, "on_each_pair's_order": {"agree": 2, "disagree": 1}, "mean_difference": 0.103, "mean_absolute_difference_as_percent_of_the_mean_size": 13.7, "mean_absolute_difference_in_changes_between_members_as_percent_of_their_mean_size": 62.1}, "ωB97M-V on a cluster against r²SCAN+rVV10": {"on_each_member's_sign": {"agree": 3, "disagree": 0}, "on_each_pair's_order": {"agree": 2, "disagree": 1}, "mean_difference": 0.137, "mean_absolute_difference_as_percent_of_the_mean_size": 10.6, "mean_absolute_difference_in_changes_between_members_as_percent_of_their_mean_size": 19.0}, "CCSD(T) on a cluster against r²SCAN+rVV10": {"on_each_member's_sign": {"agree": 2, "disagree": 0}, "on_each_pair's_order": {"agree": 1, "disagree": 0}, "mean_difference": 0.26, "mean_absolute_difference_as_percent_of_the_mean_size": 21.9, "mean_absolute_difference_in_changes_between_members_as_percent_of_their_mean_size": 3.9}}}, {"quantity": "the largest rise on the whole way from the reactants to the products, any desorption included, in eV", "methods_and_checks": ["Plane-wave PAW DFT on slabs in VASP 6.6.1, with no zero-point terms. A learned potential proposed the structures, r²SCAN+rVV10 converged them, and any other method is a single point on those. Where 17 saddles from the same search were set against experiments, mostly for small molecules on silicon and metals, r²SCAN+rVV10's energy from the gas was off by 0.38 eV on average (70% of their mean size), and too low in 16. Against seven measured activation energies of eliminations from silanes, halodisilanes and germanes in the gas, r²SCAN+rVV10 with zero-point terms was off by 0.18 eV on average (8%), and missed our mark on the changes between like reactions (0.28 eV off, or about 100% of their mean size). On those molecules ωB97M-V (7%) and CCSD(T) (5%) met our marks. The highest step of one atom's removal didn't predict the measured activation energies of eight whole etches of Si and SiO₂, and missed our mark. Three of those, all by halogens or their atoms, had a stage for which no path to a stable product was found, and the other five were off by 0.8 eV on average (about 80%). These checks, and any counts of repeated searches, are from calculations in our DFT code, another code. The quickest 26 of 28 steps that were searched afresh in both codes had the same sort of outcome, though in one a search found only a part of the path. Their r²SCAN+rVV10 barriers and other energies differed by a mean 0.018 eV (under 2%), and by at most 0.05 eV but for two reaction energies (0.13 and 0.28 eV), whose searches probably found different products. The other 2 weren't compared. RPBE has no dispersion term, so can put a state that dispersion binds, as it does a large adsorbed molecule, far too high. The methods' agreement is therefore also counted without it. A value “on a cluster” is a hybrid's on the slab, corrected to the named method on a cluster that is cut from it, and so isn't independent of that hybrid's."], "members": [{"member": "HCl", "note": "Its own record lists a doubt. In its adsorbed complex a proton is shared or has passed to a base. It counts from a form of the surface 0.10 eV below the prepared one.", "r²SCAN+rVV10": 1.51, "HSE06-D3(BJ)": 1.54, "rev-vdW-DF2": 1.39, "RPBE": 1.4, "ωB97M-V on a cluster": 1.59}, {"member": "HF", "note": "Its own record lists a doubt. It counts from a form of the surface 0.10 eV below the prepared one.", "r²SCAN+rVV10": 0.93, "CCSD(T) on a cluster": 1.18, "HSE06-D3(BJ)": 1.07, "rev-vdW-DF2": 0.92, "RPBE": 1.18, "ωB97M-V on a cluster": 1.07}, {"member": "H₂O", "note": "Its own record lists a doubt.", "r²SCAN+rVV10": 1.44, "CCSD(T) on a cluster": 1.71, "HSE06-D3(BJ)": 1.55, "rev-vdW-DF2": 1.41, "RPBE": 1.61, "ωB97M-V on a cluster": 1.63}], "agreement": {"margin": 0.03, "all methods but RPBE and ωB97M-V on a cluster and CCSD(T) on a cluster": {"on_each_member's_sign": {"agree": 3, "disagree": 0}, "on_each_pair's_order": {"agree": 2, "disagree": 0, "too_close_to_tell": 1}}, "all methods": {"on_each_member's_sign": {"agree": 3, "disagree": 0}, "on_each_pair's_order": {"agree": 2, "disagree": 1}}, "HSE06-D3(BJ) against r²SCAN+rVV10": {"on_each_member's_sign": {"agree": 3, "disagree": 0}, "on_each_pair's_order": {"agree": 2, "disagree": 0, "too_close_to_tell": 1}, "mean_difference": 0.0933, "mean_absolute_difference_as_percent_of_the_mean_size": 7.2, "mean_absolute_difference_in_changes_between_members_as_percent_of_their_mean_size": 19.0}, "rev-vdW-DF2 against r²SCAN+rVV10": {"on_each_member's_sign": {"agree": 3, "disagree": 0}, "on_each_pair's_order": {"agree": 2, "disagree": 0, "too_close_to_tell": 1}, "mean_difference": -0.0533, "mean_absolute_difference_as_percent_of_the_mean_size": 4.1, "mean_absolute_difference_in_changes_between_members_as_percent_of_their_mean_size": 19.0}, "RPBE against r²SCAN+rVV10": {"on_each_member's_sign": {"agree": 3, "disagree": 0}, "on_each_pair's_order": {"agree": 2, "disagree": 1}, "mean_difference": 0.103, "mean_absolute_difference_as_percent_of_the_mean_size": 13.7, "mean_absolute_difference_in_changes_between_members_as_percent_of_their_mean_size": 62.1}, "ωB97M-V on a cluster against r²SCAN+rVV10": {"on_each_member's_sign": {"agree": 3, "disagree": 0}, "on_each_pair's_order": {"agree": 2, "disagree": 1}, "mean_difference": 0.137, "mean_absolute_difference_as_percent_of_the_mean_size": 10.6, "mean_absolute_difference_in_changes_between_members_as_percent_of_their_mean_size": 19.0}, "CCSD(T) on a cluster against r²SCAN+rVV10": {"on_each_member's_sign": {"agree": 2, "disagree": 0}, "on_each_pair's_order": {"agree": 1, "disagree": 0}, "mean_difference": 0.26, "mean_absolute_difference_as_percent_of_the_mean_size": 21.9, "mean_absolute_difference_in_changes_between_members_as_percent_of_their_mean_size": 3.9}}}, {"quantity": "the saddle's energy from the gas, in eV", "methods_and_checks": ["Plane-wave PAW DFT on slabs in VASP 6.6.1, with no zero-point terms. A learned potential proposed the structures, r²SCAN+rVV10 converged them, and any other method is a single point on those. Where 17 saddles from the same search were set against experiments, mostly for small molecules on silicon and metals, r²SCAN+rVV10's energy from the gas was off by 0.38 eV on average (70% of their mean size), and too low in 16. Against seven measured activation energies of eliminations from silanes, halodisilanes and germanes in the gas, r²SCAN+rVV10 with zero-point terms was off by 0.18 eV on average (8%), and missed our mark on the changes between like reactions (0.28 eV off, or about 100% of their mean size). On those molecules ωB97M-V (7%) and CCSD(T) (5%) met our marks. The highest step of one atom's removal didn't predict the measured activation energies of eight whole etches of Si and SiO₂, and missed our mark. Three of those, all by halogens or their atoms, had a stage for which no path to a stable product was found, and the other five were off by 0.8 eV on average (about 80%). These checks, and any counts of repeated searches, are from calculations in our DFT code, another code. The quickest 26 of 28 steps that were searched afresh in both codes had the same sort of outcome, though in one a search found only a part of the path. Their r²SCAN+rVV10 barriers and other energies differed by a mean 0.018 eV (under 2%), and by at most 0.05 eV but for two reaction energies (0.13 and 0.28 eV), whose searches probably found different products. The other 2 weren't compared. RPBE has no dispersion term, so can put a state that dispersion binds, as it does a large adsorbed molecule, far too high. The methods' agreement is therefore also counted without it. A value “on a cluster” is a hybrid's on the slab, corrected to the named method on a cluster that is cut from it, and so isn't independent of that hybrid's."], "members": [{"member": "HCl", "note": "Its own record lists a doubt. In its adsorbed complex a proton is shared or has passed to a base. It counts from a form of the surface 0.10 eV below the prepared one.", "r²SCAN+rVV10": 0.56, "HSE06-D3(BJ)": 0.65, "rev-vdW-DF2": 0.58, "RPBE": 1.21, "ωB97M-V on a cluster": 0.77}, {"member": "HF", "note": "Its own record lists a doubt. It counts from a form of the surface 0.10 eV below the prepared one.", "r²SCAN+rVV10": 0.25, "CCSD(T) on a cluster": 0.57, "HSE06-D3(BJ)": 0.46, "rev-vdW-DF2": 0.3, "RPBE": 0.82, "ωB97M-V on a cluster": 0.46}, {"member": "H₂O", "note": "Its own record lists a doubt.", "r²SCAN+rVV10": 0.81, "CCSD(T) on a cluster": 1.16, "HSE06-D3(BJ)": 0.99, "rev-vdW-DF2": 0.84, "RPBE": 1.46, "ωB97M-V on a cluster": 1.07}], "agreement": {"margin": 0.03, "all methods but RPBE and ωB97M-V on a cluster and CCSD(T) on a cluster": {"on_each_member's_sign": {"agree": 3, "disagree": 0}, "on_each_pair's_order": {"agree": 3, "disagree": 0}}, "all methods": {"on_each_member's_sign": {"agree": 3, "disagree": 0}, "on_each_pair's_order": {"agree": 3, "disagree": 0}}, "HSE06-D3(BJ) against r²SCAN+rVV10": {"on_each_member's_sign": {"agree": 3, "disagree": 0}, "on_each_pair's_order": {"agree": 3, "disagree": 0}, "mean_difference": 0.16, "mean_absolute_difference_as_percent_of_the_mean_size": 29.6, "mean_absolute_difference_in_changes_between_members_as_percent_of_their_mean_size": 21.4}, "rev-vdW-DF2 against r²SCAN+rVV10": {"on_each_member's_sign": {"agree": 3, "disagree": 0}, "on_each_pair's_order": {"agree": 3, "disagree": 0}, "mean_difference": 0.0333, "mean_absolute_difference_as_percent_of_the_mean_size": 6.2, "mean_absolute_difference_in_changes_between_members_as_percent_of_their_mean_size": 5.4}, "RPBE against r²SCAN+rVV10": {"on_each_member's_sign": {"agree": 3, "disagree": 0}, "on_each_pair's_order": {"agree": 3, "disagree": 0}, "mean_difference": 0.623, "mean_absolute_difference_as_percent_of_the_mean_size": 115.4, "mean_absolute_difference_in_changes_between_members_as_percent_of_their_mean_size": 14.3}, "ωB97M-V on a cluster against r²SCAN+rVV10": {"on_each_member's_sign": {"agree": 3, "disagree": 0}, "on_each_pair's_order": {"agree": 3, "disagree": 0}, "mean_difference": 0.227, "mean_absolute_difference_as_percent_of_the_mean_size": 42.0, "mean_absolute_difference_in_changes_between_members_as_percent_of_their_mean_size": 8.9}, "CCSD(T) on a cluster against r²SCAN+rVV10": {"on_each_member's_sign": {"agree": 2, "disagree": 0}, "on_each_pair's_order": {"agree": 1, "disagree": 0}, "mean_difference": 0.335, "mean_absolute_difference_as_percent_of_the_mean_size": 63.2, "mean_absolute_difference_in_changes_between_members_as_percent_of_their_mean_size": 5.4}}}, {"quantity": "the adsorption energy, in eV", "methods_and_checks": ["Plane-wave PAW DFT on slabs in VASP 6.6.1, with no zero-point terms. A learned potential proposed the structures, r²SCAN+rVV10 converged them, and any other method is a single point on those. Where 17 saddles from the same search were set against experiments, mostly for small molecules on silicon and metals, r²SCAN+rVV10's energy from the gas was off by 0.38 eV on average (70% of their mean size), and too low in 16. Against seven measured activation energies of eliminations from silanes, halodisilanes and germanes in the gas, r²SCAN+rVV10 with zero-point terms was off by 0.18 eV on average (8%), and missed our mark on the changes between like reactions (0.28 eV off, or about 100% of their mean size). On those molecules ωB97M-V (7%) and CCSD(T) (5%) met our marks. The highest step of one atom's removal didn't predict the measured activation energies of eight whole etches of Si and SiO₂, and missed our mark. Three of those, all by halogens or their atoms, had a stage for which no path to a stable product was found, and the other five were off by 0.8 eV on average (about 80%). These checks, and any counts of repeated searches, are from calculations in our DFT code, another code. The quickest 26 of 28 steps that were searched afresh in both codes had the same sort of outcome, though in one a search found only a part of the path. Their r²SCAN+rVV10 barriers and other energies differed by a mean 0.018 eV (under 2%), and by at most 0.05 eV but for two reaction energies (0.13 and 0.28 eV), whose searches probably found different products. The other 2 weren't compared. RPBE has no dispersion term, so can put a state that dispersion binds, as it does a large adsorbed molecule, far too high. The methods' agreement is therefore also counted without it. A value “on a cluster” is a hybrid's on the slab, corrected to the named method on a cluster that is cut from it, and so isn't independent of that hybrid's."], "members": [{"member": "HCl", "note": "Its own record lists a doubt. In its adsorbed complex a proton is shared or has passed to a base. It counts from a form of the surface 0.10 eV below the prepared one.", "r²SCAN+rVV10": -0.95, "HSE06-D3(BJ)": -0.89, "rev-vdW-DF2": -0.81, "RPBE": -0.19, "ωB97M-V on a cluster": -0.82}, {"member": "HF", "note": "Its own record lists a doubt. It counts from a form of the surface 0.10 eV below the prepared one.", "r²SCAN+rVV10": -0.68, "CCSD(T) on a cluster": -0.6, "HSE06-D3(BJ)": -0.61, "rev-vdW-DF2": -0.63, "RPBE": -0.36, "ωB97M-V on a cluster": -0.61}, {"member": "H₂O", "note": "Its own record lists a doubt.", "r²SCAN+rVV10": -0.63, "CCSD(T) on a cluster": -0.55, "HSE06-D3(BJ)": -0.56, "rev-vdW-DF2": -0.57, "RPBE": -0.15, "ωB97M-V on a cluster": -0.56}], "agreement": {"margin": 0.03, "all methods but RPBE and ωB97M-V on a cluster and CCSD(T) on a cluster": {"on_each_member's_sign": {"agree": 3, "disagree": 0}, "on_each_pair's_order": {"agree": 3, "disagree": 0}}, "all methods": {"on_each_member's_sign": {"agree": 3, "disagree": 0}, "on_each_pair's_order": {"agree": 2, "disagree": 1}}, "HSE06-D3(BJ) against r²SCAN+rVV10": {"on_each_member's_sign": {"agree": 3, "disagree": 0}, "on_each_pair's_order": {"agree": 3, "disagree": 0}, "mean_difference": 0.0667, "mean_absolute_difference_as_percent_of_the_mean_size": 8.8, "mean_absolute_difference_in_changes_between_members_as_percent_of_their_mean_size": 3.1}, "rev-vdW-DF2 against r²SCAN+rVV10": {"on_each_member's_sign": {"agree": 3, "disagree": 0}, "on_each_pair's_order": {"agree": 3, "disagree": 0}, "mean_difference": 0.0833, "mean_absolute_difference_as_percent_of_the_mean_size": 11.1, "mean_absolute_difference_in_changes_between_members_as_percent_of_their_mean_size": 28.1}, "RPBE against r²SCAN+rVV10": {"on_each_member's_sign": {"agree": 3, "disagree": 0}, "on_each_pair's_order": {"agree": 2, "disagree": 1}, "mean_difference": 0.52, "mean_absolute_difference_as_percent_of_the_mean_size": 69.0, "mean_absolute_difference_in_changes_between_members_as_percent_of_their_mean_size": 137.5}, "ωB97M-V on a cluster against r²SCAN+rVV10": {"on_each_member's_sign": {"agree": 3, "disagree": 0}, "on_each_pair's_order": {"agree": 3, "disagree": 0}, "mean_difference": 0.09, "mean_absolute_difference_as_percent_of_the_mean_size": 11.9, "mean_absolute_difference_in_changes_between_members_as_percent_of_their_mean_size": 18.8}, "CCSD(T) on a cluster against r²SCAN+rVV10": {"on_each_member's_sign": {"agree": 2, "disagree": 0}, "on_each_pair's_order": {"agree": 1, "disagree": 0}, "mean_difference": 0.08, "mean_absolute_difference_as_percent_of_the_mean_size": 12.2, "mean_absolute_difference_in_changes_between_members_as_percent_of_their_mean_size": 0.0}}}, {"quantity": "the reaction energy, in eV", "methods_and_checks": ["Plane-wave PAW DFT on slabs in VASP 6.6.1, with no zero-point terms. A learned potential proposed the structures, r²SCAN+rVV10 converged them, and any other method is a single point on those. Where 17 saddles from the same search were set against experiments, mostly for small molecules on silicon and metals, r²SCAN+rVV10's energy from the gas was off by 0.38 eV on average (70% of their mean size), and too low in 16. Against seven measured activation energies of eliminations from silanes, halodisilanes and germanes in the gas, r²SCAN+rVV10 with zero-point terms was off by 0.18 eV on average (8%), and missed our mark on the changes between like reactions (0.28 eV off, or about 100% of their mean size). On those molecules ωB97M-V (7%) and CCSD(T) (5%) met our marks. The highest step of one atom's removal didn't predict the measured activation energies of eight whole etches of Si and SiO₂, and missed our mark. Three of those, all by halogens or their atoms, had a stage for which no path to a stable product was found, and the other five were off by 0.8 eV on average (about 80%). These checks, and any counts of repeated searches, are from calculations in our DFT code, another code. The quickest 26 of 28 steps that were searched afresh in both codes had the same sort of outcome, though in one a search found only a part of the path. Their r²SCAN+rVV10 barriers and other energies differed by a mean 0.018 eV (under 2%), and by at most 0.05 eV but for two reaction energies (0.13 and 0.28 eV), whose searches probably found different products. The other 2 weren't compared. RPBE has no dispersion term, so can put a state that dispersion binds, as it does a large adsorbed molecule, far too high. The methods' agreement is therefore also counted without it. A value “on a cluster” is a hybrid's on the slab, corrected to the named method on a cluster that is cut from it, and so isn't independent of that hybrid's."], "members": [{"member": "HCl", "note": "Its own record lists a doubt. In its adsorbed complex a proton is shared or has passed to a base. It counts from a form of the surface 0.10 eV below the prepared one.", "r²SCAN+rVV10": -0.18, "HSE06-D3(BJ)": -0.19, "rev-vdW-DF2": -0.24, "RPBE": -0.72, "ωB97M-V on a cluster": -0.14}, {"member": "HF", "note": "Its own record lists a doubt. It counts from a form of the surface 0.10 eV below the prepared one.", "r²SCAN+rVV10": -0.74, "CCSD(T) on a cluster": -0.75, "HSE06-D3(BJ)": -0.67, "rev-vdW-DF2": -0.73, "RPBE": -1.2, "ωB97M-V on a cluster": -0.7}, {"member": "H₂O", "note": "Its own record lists a doubt.", "r²SCAN+rVV10": -0.37, "CCSD(T) on a cluster": -0.36, "HSE06-D3(BJ)": -0.33, "rev-vdW-DF2": -0.38, "RPBE": -0.79, "ωB97M-V on a cluster": -0.34}], "agreement": {"margin": 0.03, "all methods but RPBE and ωB97M-V on a cluster and CCSD(T) on a cluster": {"on_each_member's_sign": {"agree": 3, "disagree": 0}, "on_each_pair's_order": {"agree": 3, "disagree": 0}}, "all methods": {"on_each_member's_sign": {"agree": 3, "disagree": 0}, "on_each_pair's_order": {"agree": 3, "disagree": 0}}, "HSE06-D3(BJ) against r²SCAN+rVV10": {"on_each_member's_sign": {"agree": 3, "disagree": 0}, "on_each_pair's_order": {"agree": 3, "disagree": 0}, "mean_difference": 0.0333, "mean_absolute_difference_as_percent_of_the_mean_size": 9.3, "mean_absolute_difference_in_changes_between_members_as_percent_of_their_mean_size": 14.3}, "rev-vdW-DF2 against r²SCAN+rVV10": {"on_each_member's_sign": {"agree": 3, "disagree": 0}, "on_each_pair's_order": {"agree": 3, "disagree": 0}, "mean_difference": -0.02, "mean_absolute_difference_as_percent_of_the_mean_size": 6.2, "mean_absolute_difference_in_changes_between_members_as_percent_of_their_mean_size": 12.5}, "RPBE against r²SCAN+rVV10": {"on_each_member's_sign": {"agree": 3, "disagree": 0}, "on_each_pair's_order": {"agree": 3, "disagree": 0}, "mean_difference": -0.473, "mean_absolute_difference_as_percent_of_the_mean_size": 110.1, "mean_absolute_difference_in_changes_between_members_as_percent_of_their_mean_size": 21.4}, "ωB97M-V on a cluster against r²SCAN+rVV10": {"on_each_member's_sign": {"agree": 3, "disagree": 0}, "on_each_pair's_order": {"agree": 3, "disagree": 0}, "mean_difference": 0.0367, "mean_absolute_difference_as_percent_of_the_mean_size": 8.5, "mean_absolute_difference_in_changes_between_members_as_percent_of_their_mean_size": 1.8}, "CCSD(T) on a cluster against r²SCAN+rVV10": {"on_each_member's_sign": {"agree": 2, "disagree": 0}, "on_each_pair's_order": {"agree": 1, "disagree": 0}, "mean_difference": 0.0, "mean_absolute_difference_as_percent_of_the_mean_size": 1.8, "mean_absolute_difference_in_changes_between_members_as_percent_of_their_mean_size": 5.4}}}]}